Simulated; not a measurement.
{"formula": "Sn7GeO16", "space_group": "Immm", "property": "point defect", "of": {"defect": "F on O's site", "site": ["O", "8l", 0, 0.1872, 0.3849]}, "method": {"name": "HSE06 supercell at one k-point, with the atoms held where r²SCAN left them after a search in PBEsol, and corrected for its size", "program": "VASP 6.6.1, with our DFT code for the band gap and the permittivities, and pydefect 0.10.1 for the correction", "known_error": "Twenty donors' levels were 0.13 eV from measured ones on average, but the eight deeper than 0.1 eV were 0.3 off and the worst 1.2."}, "notes": ["Charges from +1 to −1 were calculated, in a supercell of 120 atoms whose images lie 12.3 Å apart. There, at one mean-value k-point, away from Γ, VASP relaxed ten defect structures with PBEsol, and then, with r²SCAN, the best at each charge that the defect held. A relaxation stops, often at its first step in the second functional, once it is predicted to gain under 4 meV more in the first or 8 meV in the second, and that gain is counted. One that runs out of steps may have up to 50 meV left. The size correction (after Kumagai and Oba) uses a static permittivity of 9.9 to 13.1 by axis. Of three sites it is on the one that is lowest at a charge of +1, by 0.12 and 0.17 eV in PBEsol. Its other charges were started only there, and on another site its levels may differ. Of the five sites that O has, only three were calculated.", "Only the nearest neighbours are listed, so longer bonds may be left out.", "The remaining notes are on the crystal's structure and ground state.", "The gap of an oxide of Zn, Cd, In or tetravalent Sn in r²SCAN is often half the real one."], "caution": "Some of these results are doubtful; see the notes after them.", "structure": {"cell": {"a": 6.671, "b": 6.682, "c": 12.634}, "sites": [["Sn", "2a", 0, 0, 0], ["Sn", "4i", 0, 0, 0.2544], ["Sn", "4j", 0.5, 0, 0.1233], ["Sn", "4j", 0.5, 0, 0.3765], ["Ge", "2c", 0.5, 0.5, 0], ["O", "4e", 0.3035, 0, 0], ["O", "4f", 0.2051, 0.5, 0], ["O", "8l", 0, 0.1872, 0.3849], ["O", "8l", 0, 0.1944, 0.1268], ["O", "8m", 0.3064, 0, 0.2491]], "relaxed_in": "r²SCAN", "starting_structure": "an ordered model of a disordered alloy, made by putting other elements into a structure from the Materials Project or the Crystallography Open Database and relaxing it with the learned potential PET-OMat"}, "values": {"host_band_gap_eV": 2.84, "stable_charges": [1, 0], "transition_levels": [{"charges": "+1/0", "above_valence_band_eV": 2.81, "below_conduction_band_eV": 0.02, "kind": "shallow donor"}]}, "ground_state": {"method": "r²SCAN", "program": "our DFT code", "energy_above_hull_meV_per_atom": 20, "magnetic_order": "none"}, "notes_on_the_results": {"notes": ["VASP then ran HSE06 on two of the defect's structures and on the perfect cell, with the atoms held. Those are the states that were stable in r²SCAN or might become so, and the hybrid hasn't tested any other charge. The valence-band top is the perfect cell's highest level, moved by r²SCAN's step from its k-point to the true top, and the gap of 2.8 eV is HSE06's by our DFT code. These values leave out spin–orbit coupling, which hardly changes the ground state's gap.", "As the Fermi level rises through the gap, the defect's charge goes from +1 to 0. (+1/0) is shallow: no deeper state of its electron was found, and a hydrogen-like model with a calculated band mass of 0.23 free-electron masses binds it by roughly 0.022 eV. No negative state was found to be stable in the gap.", "Counting from the valence-band top, the study from r²SCAN's energies, in the same gap, has (+1/0) shallow, about 0.022 eV from the conduction-band bottom by a hydrogen-like model.", "At a charge of +1, it has 1 Ge at 2.12 Å, 2 Sn at 2.19 to 2.21 Å and 1 O at 2.50 Å, where O had 1 Ge at 1.92 Å, 2 Sn at 2.08 Å and 1 O at 2.50 Å.", "In HSE06 some of the charge is in a band at a charge of 0, so that state is left out.", "At a charge of −1 the extra electrons spread widely from each of the search's usual starting structures that settled in PBEsol, whose conduction band lies too low. So four distorted starting structures were relaxed again at a k-point where that band lies 1.04 eV higher. None gave a settled structure with those electrons localised in the gap. A DX centre isn't ruled out.", "These further numbers aren't settled. A state at a charge of 0 isn't counted, since some of the charge is in a band. If it is counted, then by HSE06's own states, at +1 and 0, (+1/0) lies 0.42 eV inside the conduction band. The energy of so spread an electron depends on the cell. At its one k-point, the perfect crystal's lowest empty level lies 0.72 eV above the conduction-band bottom, and the electron gains up to 0.09 eV by exchange with itself.", "A shallow level's depth isn't the hybrid's own, since the model takes its mass and permittivity from the study in r²SCAN. HSE06 often makes so wide a gap too narrow, by a few tenths of an eV or, in the widest, by over 2 eV, so levels may lie further from one edge or both than is given, and one just inside the true gap may be missed."]}, "run_times": {"this_property": ["Our DFT code, r²SCAN single point (24 atoms, 32 k-points): 11 s on 4 vCPUs (AMD EPYC).", "Our DFT code, HSE06 single point (24 atoms, 32 k-points): 51 s on 16 vCPUs (AMD EPYC).", "Our DFT code, r²SCAN single point with band energies (24 atoms, 75 k-points, bands at 4 k-points): 14 s on 4 vCPUs (AMD EPYC).", "Our DFT code, r²SCAN DFPT Γ-point phonons, permittivity and Born charges with their ground state (24 atoms, 72 k-points, further k-points of its own for the field's response): 2.2 min on 16 vCPUs (AMD EPYC).", "pydefect, finite-size charge corrections, 10 runs: 2 to 4 s each on 4 vCPUs (AMD EPYC), summing to 35 s.", "Its runs, timed or not, include those on the perfect crystal, and the semilocal search for the defect's structures."]}}